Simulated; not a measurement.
{"formula": "K2AuH5", "space_group": "I4mm", "property": "spin–orbit splittings at the band edges", "method": {"name": "r²SCAN with spin–orbit coupling", "program": "dft", "known_error": "In our tests on 11 semiconductors with no atom heavier than tellurium, r²SCAN's split-off energies were typically 5% under the measured ones (in Carrier and Wei, arXiv:cond-mat/0403409), while its gaps are usually too narrow, and its spin splittings have had only one test against measurement (Sakano et al., arXiv:1205.3005)."}, "notes": ["The bands, and so the gap, were made self-consistent with spin–orbit coupling, with no atom moved.", "Coordinates of k are in the reciprocal axes of the conventional cell.", "The remaining notes are on the crystal's structure and ground state.", "The gap in r²SCAN is typically 20 to 30% too narrow, by our tests."], "structure": {"cell": {"a": 5.677, "c": 8.546}, "sites": [["K", "4b", 0, 0.5, 0], ["Au", "2a", 0, 0, 0.241], ["H", "2a", 0, 0, 0.0174], ["H", "8c", 0.2029, 0.2029, 0.2583]], "relaxed_in": "r²SCAN", "starting_structure": "a calculated one from the Alexandria database"}, "values": {"r²SCAN_gap_without_the_coupling_eV": 1.9, "r²SCAN_gap_with_the_coupling_eV": 1.89, "valence_top_at": "near k = (0.2, 0.18, 0.01)", "conduction_bottom_at": "zone-boundary point k = (0.5, 0.5, 0)", "valence_spin_splitting_meV": 35, "conduction_spin_splitting_meV": 0, "conduction_spin_splitting_coefficient_α_eV_Å": 0.13}, "ground_state": {"method": "r²SCAN", "program": "dft", "energy_above_hull_meV_per_atom": 9, "magnetic_order": "none"}, "notes_on_the_results": {"notes": ["Without the coupling, neither edge is a threefold level that lies clear of the other bands, so no split-off energy is given.", "Spins at the valence edge: the band's two branches lie 35 meV apart. The edge is a valley away from the k-points at which time reversal makes them meet, so it has no linear coefficient. Of such points the band comes nearest to the edge at Γ, 16 meV lower, near which its branches part by 2αk, with α of 0.07 eV Å across [0 0 1] and next to nothing along it.", "Spins at the conduction edge: the band's two branches lie within 1 meV of each other. Near the zone-boundary point k = (0.5, 0.5, 0) they part by 2αk, with a linear coefficient α of 0.13 eV Å along [1 1 0], under 0.05 along [1 −1 0], and next to nothing at right angles to both. The spins mix Rashba's pattern with Dresselhaus's. Their component along any one axis makes up at most 88% of their squared length, with each direction of k weighted by its splitting squared. The points that are equivalent to it, or nearly, have other axes, and over them all the share is 50%. Rashba's pattern makes up 17% of the spins' squared length, with the same weights."]}, "run_times": {"this_property": ["r²SCAN+SOC single point with band energies (8 atoms, 75 k-points, with a search for the band edges over many further k-points): 17 s on 16 vCPUs (Intel Xeon)."]}}